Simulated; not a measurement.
{"material": "amorphous Nb₀.₆Zr₀.₄O₂.₃ on GaN", "family": "amorphous insulators on GaN and silicon carbide", "design": {"channel": "GaN", "host": "Nb", "guest": "Zr", "share": 0.4, "nitrogen": 0}, "what": "one cell of amorphous Nb₀.₆Zr₀.₄O₂.₃", "formula": "Nb18Zr12O69", "method": "Quenched from the melt with the learned potential PET-MAD, which also gave the vibrations, and relaxed with its cell in r²SCAN (our DFT code). The gap with vibrations is from one snapshot, so its difference from the gap at rest is noisy. A gap is at Γ. It passes over one filled level for every 20 anions, and up to as many empty ones that are spread over fewer than ten atoms. The number of empty levels that are passed over is 1 in r²SCAN, 1 in HSE06, and in dielectric-dependent PBE0 1 at rest and 0 in the snapshot. So those four gaps may not all end on the same level. With no empty level passed over in each, and the same filled ones, the gaps would be 3.33, 4.36, 4.90 and 4.72 eV. Our DFT code is version 0.2.0, and VASP is version 6.6.1, in our patched build r10. PET-MAD gives forces in two ways, as the gradient of its energy and by a quicker direct prediction, which needn't agree with it. This cell was quenched with the gradient, and the glasses in the method's own check against measurements with the direct forces. The optical permittivity is from r²SCAN in VASP.", "check_against_measurements": {"summary": "Barriers for holes were compared with 18 photoemission values from three groups, mostly of simple oxides on GaN. A change of insulator within one group's values was 0.63 eV off, against 1.03 eV for predicting no change, but among the metal oxides alone it was hardly better than predicting no change. Barriers for electrons failed the same check (1.6 eV off, no better than no change), and oxynitrides, the interface's own dipole and the other properties are unchecked.", "properties": {"barrier for holes": {"bar": "missed, with an error in a change of 0.63 eV, where 0.5 was allowed and predicting no change gives 1.03", "least_change_taken_as_resolved": "0.65 eV"}}, "failed": {"barrier for electrons": "an error in a change of 1.63 eV, against a bar of 0.50 and 1.60 for predicting no change"}}, "known_limit": "Against 12 measured cases on GaN and SiC, ten of this method's conduction edges were within about 0.8 eV, as often high as low. MgO's was about 3 eV too low, and that of an oxide of Al and Ti 1.5 eV too high. So a change in the barrier for electrons between insulators was no better than predicting none.", "caveats": ["By our own rule, a cell is partly crystallised if its cations' strongest Bragg peak is over half a perfect crystal's. Glassy ones have 0.15 to 0.4 of it, and some lie between.", "The hybrid's gaps of these glasses can miss those of real films by about 2 eV either way. Silica's is 9.9 eV against a measured 8.9 (Afanas'ev and Stesmans, 2000), and MgO's barriers on GaN are 2.3 eV for holes and 0.1 for electrons, against a measured 1.2 and 2.8 (Supardan and colleagues, 2019)."], "quench_ps": 14.1, "partly_crystallised": false, "density_g_cm3": 4.512, "optical_permittivity_zz": 4.443, "gap_ev": {"r2scan": 3.543, "hse06": 4.579, "dielectric_dependent_pbe0": 5.119, "dielectric_dependent_pbe0_with_vibrations": 4.725}, "cations": {"Nb": {"anions_around": 5.611, "median_bond_angstrom": 1.958}, "Zr": {"anions_around": 6.083, "median_bond_angstrom": 2.108}}, "largest_force_left_ev_angstrom": 0.024, "structure_from_learned_potential": {"lattice_angstrom": [[11.357, 0.0, 0.0], [0.0, 11.357, 0.0], [0.0, 0.0, 11.357]], "sites_fractional": [["O", 0.1856, 0.7936, 0.8301], ["Zr", 0.3525, 0.5574, 0.0011], ["O", 0.3692, 0.7523, 0.7023], ["O", 0.6863, 0.1128, 0.3073], ["Zr", 0.2196, 0.4542, 0.2642], ["O", 0.9066, 0.1285, 0.7986], ["O", 0.8109, 0.7641, 0.5045], ["Zr", 0.264, 0.4037, 0.5599], ["O", 0.9494, 0.6593, 0.9288], ["O", 0.3053, 0.186, 0.2671], ["Nb", 0.7504, 0.8277, 0.3562], ["O", 0.2721, 0.59, 0.5696], ["O", 0.1082, 0.3446, 0.1934], ["O", 0.2295, 0.9627, 0.0027], ["O", 0.403, 0.2913, 0.5624], ["Nb", 0.1822, 0.7016, 0.472], ["Nb", 0.6188, 0.1377, 0.1522], ["Nb", 0.0454, 0.1684, 0.7097], ["O", 0.6028, 0.8624, 0.3987], ["Nb", 0.2312, 0.6555, 0.7524], ["O", 0.0459, 0.8136, 0.4596], ["O", 0.2995, 0.8072, 0.4507], ["O", 0.7652, 0.6704, 0.295], ["Nb", 0.1505, 0.4044, 0.8796], ["O", 0.0153, 0.1415, 0.0877], ["O", 0.5294, 0.0107, 0.122], ["O", 0.1998, 0.0766, 0.7461], ["O", 0.8365, 0.3023, 0.9822], ["O", 0.2854, 0.3829, 0.9583], ["O", 0.4184, 0.0359, 0.447], ["O", 0.8693, 0.3431, 0.2127], ["O", 0.5248, 0.4548, 0.6677], ["Nb", 0.0485, 0.6287, 0.0659], ["O", 0.1373, 0.3915, 0.4304], ["O", 0.1883, 0.2537, 0.6201], ["O", 0.9356, 0.9257, 0.0045], ["O", 0.6923, 0.4625, 0.1263], ["O", 0.0944, 0.2547, 0.855], ["O", 0.1084, 0.0001, 0.274], ["O", 0.1786, 0.6126, 0.3393], ["Zr", 0.0296, 0.9866, 0.4382], ["Nb", 0.49, 0.412, 0.2882], ["Nb", 0.9336, 0.6877, 0.592], ["O", 0.3965, 0.72, 0.0489], ["O", 0.4855, 0.1534, 0.704], ["O", 0.379, 0.577, 0.8163], ["Zr", 0.3927, 0.8921, 0.0634], ["O", 0.935, 0.5705, 0.1733], ["Nb", 0.8092, 0.6577, 0.8419], ["Zr", 0.2903, 0.9308, 0.8066], ["O", 0.7582, 0.5096, 0.8921], ["O", 0.3933, 0.473, 0.1701], ["O", 0.3259, 0.9247, 0.2235], ["O", 0.1815, 0.4694, 0.7231], ["O", 0.7554, 0.0479, 0.591], ["O", 0.8695, 0.5796, 0.6959], ["O", 0.0992, 0.7085, 0.6433], ["Zr", 0.4602, 0.8593, 0.5331], ["Nb", 0.6588, 0.4071, 0.9771], ["O", 0.6395, 0.6674, 0.7647], ["O", 0.8586, 0.7969, 0.7322], ["O", 0.584, 0.881, 0.6549], ["Nb", 0.2933, 0.0462, 0.3305], ["O", 0.6664, 0.2907, 0.7937], ["O", 0.7158, 0.9931, 0.8731], ["O", 0.6614, 0.2517, 0.5248], ["O", 0.6108, 0.2416, 0.0141], ["Nb", 0.7656, 0.134, 0.4507], ["O", 0.9908, 0.5676, 0.4974], ["O", 0.3598, 0.428, 0.391], ["O", 0.4329, 0.935, 0.8996], ["O", 0.7596, 0.0869, 0.0686], ["O", 0.5118, 0.6803, 0.5427], ["O", 0.6151, 0.498, 0.3308], ["Zr", 0.3209, 0.1256, 0.6006], ["O", 0.5369, 0.2655, 0.2368], ["Nb", 0.9749, 0.3007, 0.0987], ["O", 0.8233, 0.4456, 0.4065], ["Zr", 0.9688, 0.3782, 0.4837], ["O", 0.1966, 0.5615, 0.12], ["O", 0.1803, 0.5914, 0.9115], ["O", 0.8512, 0.9709, 0.3912], ["O", 0.9679, 0.3058, 0.6392], ["O", 0.7371, 0.771, 0.952], ["Zr", 0.0864, 0.9707, 0.0994], ["Nb", 0.5043, 0.6217, 0.6931], ["Zr", 0.7667, 0.1724, 0.8916], ["Nb", 0.7914, 0.5085, 0.2609], ["O", 0.0741, 0.7801, 0.1135], ["Nb", 0.7804, 0.9127, 0.0275], ["O", 0.5179, 0.4761, 0.9625], ["O", 0.0054, 0.048, 0.6023], ["O", 0.7574, 0.8748, 0.1857], ["O", 0.3585, 0.9585, 0.6448], ["O", 0.1939, 0.0651, 0.4728], ["Nb", 0.5618, 0.286, 0.6562], ["O", 0.9092, 0.2053, 0.4278], ["Zr", 0.7343, 0.9225, 0.7104], ["O", 0.03, 0.4369, 0.995]]}, "structure_after_r2scan": {"lattice_angstrom": [[11.27, -0.131, 0.483], [-0.131, 11.277, -0.064], [0.483, -0.064, 11.232]], "sites_fractional": [["O", 0.1623, 0.7992, 0.8379], ["Zr", 0.3466, 0.5613, 0.0041], ["O", 0.3381, 0.7779, 0.6968], ["O", 0.6658, 0.0909, 0.3072], ["Zr", 0.2126, 0.4361, 0.2685], ["O", 0.9069, 0.139, 0.7951], ["O", 0.8143, 0.785, 0.5316], ["Zr", 0.2751, 0.4193, 0.5631], ["O", 0.9626, 0.6388, 0.929], ["O", 0.2573, 0.2531, 0.2494], ["Nb", 0.7555, 0.821, 0.3653], ["O", 0.2806, 0.6027, 0.5694], ["O", 0.0404, 0.3678, 0.2575], ["O", 0.2277, 0.9658, 0.0006], ["O", 0.4246, 0.3285, 0.5952], ["Nb", 0.2017, 0.7072, 0.464], ["Nb", 0.5913, 0.1099, 0.1584], ["Nb", 0.044, 0.1682, 0.6911], ["O", 0.602, 0.8548, 0.4117], ["Nb", 0.2195, 0.6647, 0.7549], ["O", 0.0626, 0.8117, 0.45], ["O", 0.3253, 0.8115, 0.4325], ["O", 0.7693, 0.6629, 0.3275], ["Nb", 0.151, 0.3995, 0.8809], ["O", 0.0077, 0.1504, 0.1047], ["O", 0.5784, 0.9463, 0.0818], ["O", 0.1936, 0.0703, 0.7271], ["O", 0.8291, 0.2951, 0.9924], ["O", 0.2901, 0.3826, 0.9436], ["O", 0.403, 0.1387, 0.4174], ["O", 0.8147, 0.3309, 0.2231], ["O", 0.5914, 0.4533, 0.6914], ["Nb", 0.0417, 0.6211, 0.0748], ["O", 0.1487, 0.4036, 0.4455], ["O", 0.2009, 0.2619, 0.6182], ["O", 0.9233, 0.934, 0.0082], ["O", 0.647, 0.4507, 0.136], ["O", 0.0969, 0.2541, 0.8398], ["O", 0.14, 0.0037, 0.2553], ["O", 0.2124, 0.6105, 0.3371], ["Zr", 0.0398, 0.9835, 0.4287], ["Nb", 0.4933, 0.411, 0.2683], ["Nb", 0.938, 0.6819, 0.5865], ["O", 0.3826, 0.7305, 0.0475], ["O", 0.4783, 0.1535, 0.706], ["O", 0.3836, 0.5978, 0.8115], ["Zr", 0.4024, 0.9049, 0.0426], ["O", 0.9095, 0.5602, 0.1686], ["Nb", 0.8258, 0.6549, 0.8497], ["Zr", 0.2814, 0.9332, 0.7907], ["O", 0.7578, 0.5007, 0.9], ["O", 0.3883, 0.4709, 0.1602], ["O", 0.4073, 0.0449, 0.1826], ["O", 0.1779, 0.4801, 0.7281], ["O", 0.7515, 0.0302, 0.5788], ["O", 0.8691, 0.5712, 0.6926], ["O", 0.0984, 0.7052, 0.6392], ["Zr", 0.465, 0.8321, 0.5498], ["Nb", 0.647, 0.3977, 0.9745], ["O", 0.6635, 0.6939, 0.7765], ["O", 0.8804, 0.7889, 0.7485], ["O", 0.5792, 0.8738, 0.6664], ["Nb", 0.2912, 0.1106, 0.3069], ["O", 0.6627, 0.274, 0.8112], ["O", 0.7281, 0.9741, 0.8666], ["O", 0.6706, 0.2395, 0.5262], ["O", 0.5965, 0.2207, 0.0273], ["Nb", 0.7634, 0.117, 0.4383], ["O", 0.9879, 0.5705, 0.4762], ["O", 0.3655, 0.4218, 0.3858], ["O", 0.429, 0.9373, 0.8771], ["O", 0.7507, 0.083, 0.0788], ["O", 0.5181, 0.6571, 0.5766], ["O", 0.6046, 0.4922, 0.3534], ["Zr", 0.3339, 0.1423, 0.5921], ["O", 0.5234, 0.2543, 0.2444], ["Nb", 0.945, 0.299, 0.1139], ["O", 0.8146, 0.4448, 0.4191], ["Zr", 0.9733, 0.37, 0.4463], ["O", 0.1828, 0.5489, 0.1288], ["O", 0.1823, 0.5915, 0.9217], ["O", 0.8654, 0.9646, 0.3745], ["O", 0.9773, 0.2904, 0.6055], ["O", 0.7443, 0.7475, 0.977], ["Zr", 0.0746, 0.9669, 0.0931], ["Nb", 0.539, 0.6034, 0.7234], ["Zr", 0.7607, 0.1549, 0.9018], ["Nb", 0.7669, 0.4941, 0.2789], ["O", 0.0619, 0.7778, 0.1191], ["Nb", 0.7616, 0.9021, 0.0375], ["O", 0.5168, 0.48, 0.9444], ["O", 0.0006, 0.0353, 0.5954], ["O", 0.764, 0.8586, 0.1982], ["O", 0.3712, 0.9719, 0.6156], ["O", 0.1936, 0.0784, 0.4561], ["Nb", 0.574, 0.2809, 0.6645], ["O", 0.9083, 0.1928, 0.4067], ["Zr", 0.7406, 0.8947, 0.6981], ["O", 0.0338, 0.4194, 0.0162]]}, "run_times": ["r²SCAN and HSE06 on the channel's crystal in our DFT code (4 atoms): 11 s on 16 vCPUs (Intel Xeon).", "melt and quench of the insulator on the channel with PET-MAD, 10 runs (276 atoms): 976 to 2,521 s each on 16 vCPUs (AMD EPYC, Intel Xeon).", "r²SCAN relaxation of the stack in our DFT code, 10 runs (366 atoms): 465 to 1,116 s each on 16 vCPUs (Intel Xeon).", "melt, quench and vibrations of the glass with PET-MAD, on its energy's gradient, 6 runs (99 atoms): 1,923 to 4,288 s each on 4 vCPUs (AMD EPYC, Intel Xeon).", "r²SCAN relaxation of the glass in our DFT code, 6 runs (99 atoms): 137 to 793 s each on 16 vCPUs (AMD EPYC).", "levels of the glass in our DFT code, once with HSE06 and twice with dielectric-dependent PBE0, 6 runs (99 atoms): 227 to 463 s each on 16 vCPUs (AMD EPYC)."]}